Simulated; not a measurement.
{"formula": "Y6Zn5Ge", "space_group": "Cmmm", "property": "electric field gradients and quadrupole couplings", "method": {"name": "r²SCAN", "program": "dft", "known_error": "In our tests on 74 crystals, 83 quadrupole couplings of various elements lay typically 10% from the measured ones, and within 25% four times in five, though small ones can be far off."}, "notes": ["The gradients are for atoms at rest. Vzz is the tensor's principal value of largest size. A coupling is the size of eQVzz/h, for the isotope's tabulated quadrupole moment Q (Stone, IAEA, INDC(NDS)-0833, 2021). A site's number counts its element's sites in the structure's order."], "caution": "Some of these results are doubtful; see the notes after them.", "values": {"sites": {"Y1": {"Vzz_1e21_V_per_m2": 0.17, "asymmetry": 0.85}, "Y2": {"Vzz_1e21_V_per_m2": 0.85, "asymmetry": 0.62}, "Zn1": {"Vzz_1e21_V_per_m2": 3.45, "asymmetry": 0.24, "Vzz_axis": "along c", "isotope": "67Zn", "quadrupole_coupling_size_MHz": 10.2, "highest_NQR_line_MHz": 3.02}, "Zn2": {"Vzz_1e21_V_per_m2": -0.5, "asymmetry": 0.34, "Vzz_axis": "along b", "isotope": "67Zn", "quadrupole_coupling_size_MHz": 1.49, "highest_NQR_line_MHz": 0.436}, "Zn3": {"Vzz_1e21_V_per_m2": -1.15, "asymmetry": 0.93, "Vzz_axis": "along c", "isotope": "67Zn", "quadrupole_coupling_size_MHz": 3.38, "highest_NQR_line_MHz": 0.905}, "Ge": {"Vzz_1e21_V_per_m2": 1.81, "asymmetry": 0.64, "isotope": "73Ge", "quadrupole_coupling_size_MHz": 8.59, "highest_NQR_line_MHz": 1.38}}}, "structure": {"cell": {"a": 5.021, "b": 15.191, "c": 7.093}, "sites": [["Y", "4k", 0, 0, 0.2532], ["Y", "8n", 0, 0.3344, 0.2485], ["Zn", "2b", 0.5, 0, 0], ["Zn", "4i", 0, 0.1672, 0], ["Zn", "4j", 0, 0.1783, 0.5], ["Ge", "2c", 0.5, 0, 0.5]], "relaxed_in": "r²SCAN", "starting_structure": "a calculated one from the Alexandria database"}, "ground_state": {"method": "r²SCAN", "program": "dft", "energy_above_hull_meV_per_atom": 45, "magnetic_order": "none"}, "notes_on_the_results": {"notes": ["At Y1, Y2 and Ge, a coarser mesh of k-points may change the gradient by up to a quarter, or by 0.04 × 10²¹ V/m² where it is small.", "Where the asymmetry is near 1, Vzz's sign and axis say little."]}, "run_times": {"this_property": ["r²SCAN single point with electric field gradients (12 atoms, 648 k-points): 20 s on 16 vCPUs (AMD EPYC).", "r²SCAN single point with electric field gradients (12 atoms, 320 k-points): 34 s on 4 vCPUs (AMD EPYC).", "Together these used 7.6 vCPU-minutes."]}}